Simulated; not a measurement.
{"formula": "C11H12ClF3N2O2RuS", "space_group": "P-1", "property": "relaxed structure and formation energy", "method": {"name": "r²SCAN+rVV10", "program": "dft", "known_error": "On molecular and organic crystals with hydrogen in our tests, none with a Hubbard U, it put 14 formation energies 0.1 eV per atom below their measured enthalpies, and made volumes 5% too small, on average. Its competing phases and elements may have used any of our builds. Put on one zero, their energies agreed within 0.13 meV per atom in nine of ten, but about one magnetic run in fifty ended in another state."}, "notes": ["The hull is built from a list of measured and predicted phases of these elements, in the same method. Most of those were relaxed by a learned potential and then loosely by DFT, which in a few left the potential's cell as it was.", "In our tests the cohesive energies of 22 transition metals missed by 0.4 eV per atom on average, and a compound carries its elements' errors in proportion.", "The formation energy leaves out zero-point energy, which matters with so much hydrogen.", "The cohesive energy is relative to free atoms, and not to free molecules.", "An organic compound can lie far above the hull and still keep, since its bonds change only over high barriers.", "The groups are judged by their atoms' distances, and leave out bonds to metals.", "A label such as N1 counts that element's sites, in the structure's order.", "Our list of phases has no other structure of this formula, so none was compared.", "In a crystal of molecules, the gap in r²SCAN+rVV10 was typically 35 to 45% narrower than by G₀W₀ in our tests."], "values": {"formation_energy_eV_per_atom": -0.36, "energy_above_hull_meV_per_atom": 358, "cohesive_energy_eV_per_atom": 4.66, "band_gap_eV": 2.84, "gap_is_direct": false, "least_direct_gap_eV": 2.93, "density_g_per_cm3": 2.03, "volume_Å3_per_atom": 10.63, "magnetic_order": "none", "covalent_groups_of_non_metals_per_formula_unit": {"C9H9F3NO2S": 1, "C2H3N": 1}, "dimensions_of_bonding": 0, "is_polar": false, "nearest_neighbours_Å": {"H–C": 1.08, "N–C": 1.15, "C–F": 1.34, "C–C": 1.41, "O–S": 1.44, "N–Ru": 2.03, "Ru–Cl": 2.4}, "neighbours": {"N1": "1 C at 1.48 Å, 1 S at 1.56 Å (C–N–S 118°) and 1 Ru at 2.16 Å", "N2": "1 C at 1.15 Å and 1 Ru at 2.03 Å (C–N–Ru 172°)", "H1, H2, H3, H4, H5, H6, H7, H8, H9, H10, H11 and H12": "1 C at 1.08 to 1.09 Å", "Ru": "2 N at 2.03 and 2.16 Å, 6 C at 2.13 to 2.20 Å and 1 Cl at 2.40 Å", "C1": "3 F (2 at 1.34 and 1 at 1.35 Å) and 1 S at 1.86 Å", "C2": "2 H at 1.09 Å (108° apart), 1 N at 1.48 Å and 1 C at 1.53 Å (N–C–C 110°)", "C3": "3 H at 1.09 Å and 1 C at 1.44 Å", "C4, C6, C7, C8 and C11": "1 H at 1.08 Å, 2 C at 1.41 to 1.43 Å (C–C–C 118 to 122°) and 1 Ru at 2.16 to 2.20 Å", "C5": "1 N at 1.15 Å and 1 C at 1.44 Å (N–C–C 176°)", "C9": "2 H at 1.09 Å (107° apart) and 2 C at 1.50 and 1.53 Å (C–C–C 108°)", "C10": "3 C (1 at 1.42, 1 at 1.43 and 1 at 1.50 Å) and 1 Ru at 2.13 Å", "O1 and O2": "1 S at 1.44 to 1.45 Å", "S": "2 O at 1.44 and 1.45 Å, 1 N at 1.56 Å and 1 C at 1.86 Å", "Cl": "1 Ru at 2.40 Å", "F1, F2 and F3": "1 C at 1.34 to 1.35 Å"}, "lowest_mixture_of_other_formulas": [{"formula": "C", "share_of_atoms": 0.318}, {"formula": "NH4HF2", "space_group": "Pmna", "share_of_atoms": 0.242, "formation_energy_eV_per_atom": -1.183, "structure_is_from": "the Materials Project"}, {"formula": "NH4Cl", "space_group": "P-43m", "share_of_atoms": 0.182, "formation_energy_eV_per_atom": -0.706, "structure_is_from": "the Materials Project"}, {"formula": "(H3O)F", "space_group": "Pnma", "share_of_atoms": 0.151, "formation_energy_eV_per_atom": -1.363, "structure_is_from": "the Materials Project"}, {"formula": "CO2", "space_group": "Pa-3", "share_of_atoms": 0.045, "formation_energy_eV_per_atom": -1.384, "structure_is_from": "the Materials Project"}, {"formula": "RuS2", "space_group": "Pa-3", "share_of_atoms": 0.045, "formation_energy_eV_per_atom": -0.74, "structure_is_from": "the Materials Project"}, {"formula": "Ru", "share_of_atoms": 0.015}], "energy_above_that_mixture_meV_per_atom": 358}, "structure": {"cell": {"a": 6.869, "b": 8.079, "c": 13.763, "alpha": 76.89, "beta": 83.25, "gamma": 70.76}, "sites": [["N", "2i", 0.1562, 0.3554, 0.1987], ["N", "2i", 0.3511, 0.382, 0.3783], ["H", "2i", 0.0596, 0.3659, 0.0549], ["H", "2i", 0.043, 0.6953, 0.4639], ["H", "2i", 0.1959, 0.5625, 0.565], ["H", "2i", 0.1352, 0.1529, 0.1338], ["H", "2i", 0.1954, 0.7266, 0.7011], ["H", "2i", 0.215, 1.0123, 0.5919], ["H", "2i", 0.2843, 0.7215, 0.4727], ["H", "2i", 0.3496, 0.6175, 0.8668], ["H", "2i", 0.4009, 0.1886, 0.6502], ["H", "2i", 0.4121, 0.1573, 0.0075], ["H", "2i", 0.4162, 0.3667, 0.0225], ["H", "2i", 0.4435, 0.9145, 0.1844], ["Ru", "2i", 0.4152, 0.199, 0.2895], ["C", "2i", 0.1352, 0.7091, 0.1419], ["C", "2i", 0.1714, 0.2785, 0.1092], ["C", "2i", 0.2014, 0.6234, 0.4857], ["C", "2i", 0.2624, 0.8096, 0.7291], ["C", "2i", 0.2908, 0.4886, 0.4269], ["C", "2i", 0.2724, 0.9729, 0.6665], ["C", "2i", 0.3503, 0.7473, 0.8237], ["C", "2i", 0.3764, 0.072, 0.6999], ["C", "2i", 0.3913, 0.2417, 0.0621], ["C", "2i", 0.4607, 0.8463, 0.8552], ["C", "2i", 0.4669, 0.0126, 0.7945], ["O", "2i", 0.0505, 0.4229, 0.6994], ["O", "2i", 0.1687, 0.4076, 0.8657], ["S", "2i", 0.0016, 0.4551, 0.7995], ["Cl", "2i", 0.1789, 0.0761, 0.4006], ["F", "2i", -0.0143, 0.1219, 0.8616], ["F", "2i", 0.1978, 0.69, 0.0475], ["F", "2i", 0.3029, 0.6834, 0.1912]], "relaxed_in": "r²SCAN+rVV10", "before_relaxation": {"source": "a measured one from the Crystallography Open Database", "space_group": "P-1", "cell": {"a": 7.015, "b": 8.164, "c": 14.067, "alpha": 75.68, "beta": 83.06, "gamma": 70.01}, "sites": [["N", "2i", 0.1577, 0.3621, 0.1996], ["N", "2i", 0.3403, 0.3887, 0.3809], ["H", "2i", 0.0806, 0.3626, 0.0663], ["H", "2i", 0.1083, 0.7312, 0.4472], ["H", "2i", 0.1314, 0.5825, 0.5424], ["H", "2i", 0.1379, 0.1742, 0.1354], ["H", "2i", 0.2144, 0.7284, 0.7071], ["H", "2i", 0.2252, 0.9992, 0.598], ["H", "2i", 0.3082, 0.6581, 0.5032], ["H", "2i", 0.351, 0.6385, 0.8625], ["H", "2i", 0.3823, 0.1748, 0.6493], ["H", "2i", 0.4089, 0.1569, 0.0287], ["H", "2i", 0.4101, 0.3446, 0.033], ["H", "2i", 0.4703, 0.9168, 0.197], ["Ru", "2i", 0.408, 0.2038, 0.2928], ["C", "2i", 0.121, 0.7152, 0.1394], ["C", "2i", 0.1719, 0.281, 0.1144], ["C", "2i", 0.2005, 0.6278, 0.4851], ["C", "2i", 0.2777, 0.8003, 0.7264], ["C", "2i", 0.2826, 0.4926, 0.427], ["C", "2i", 0.2836, 0.9622, 0.6605], ["C", "2i", 0.3623, 0.7444, 0.8188], ["C", "2i", 0.3783, 0.0653, 0.6916], ["C", "2i", 0.3883, 0.2378, 0.0701], ["C", "2i", 0.4663, 0.8461, 0.8468], ["C", "2i", 0.4682, 0.0101, 0.7835], ["O", "2i", 0.0537, 0.4193, 0.7048], ["O", "2i", 0.1653, 0.4088, 0.8657], ["S", "2i", 0.0026, 0.452, 0.8012], ["Cl", "2i", 0.1749, 0.0811, 0.3993], ["F", "2i", 0.0036, 0.1191, 0.8701], ["F", "2i", 0.1925, 0.6928, 0.0488], ["F", "2i", 0.28, 0.6981, 0.1883]]}}, "measured": ["Measured at 193 K: a = 7.015 Å, b = 8.164 Å, c = 14.067 Å, α = 75.68°, β = 83.06° and γ = 70.01° (Ito et al., Organometallics, 2008; COD 4072293). The relaxed volume is 4.3% smaller. In the measured cell, the relaxed fractional coordinates put every atom but H within 0.18 Å of its measured place, and every H within 0.62 Å. A measured place of H is often rough, above all where it was found with X-rays, which hardly see H and put it too near the atom that it is bonded to."], "notes_on_the_results": {"notes": ["DFT reaches this structure both by itself and after a learned potential has taken the relaxation's first steps. No distortion of lower symmetry was looked for, except any that an order of spins or orbitals brings, so the crystal may be unstable against one.", "Through its 2 N and 1 Cl, Ru shares a corner with 1 S. Through its 1 N and 2 O, S shares a corner with 1 Ru. That count leaves out C and F.", "The strongest bonds, judged by their lengths, form separate RuC₁₁O₂N₂H₁₂SClF₃ groups, and the shortest contact between those is H–O at 2.25 Å. Between atoms other than H it is C–O at 2.98 Å.", "The formation energy is relative to N₂ molecules, H₂ molecules, hcp Ru, graphite, O₂ molecules, orthorhombic S₈, Cl₂ molecules and F₂ molecules.", "No moments survive from a start with parallel spins.", "The band gap is indirect, from Γ to the zone-boundary point k = (0.5, 0.5, 0.5). The least direct gap lies at a point near k = (−0.17, 0.33, 0.33). Here k is in the reciprocal axes of the conventional cell."]}, "run_times": {"relaxation_and_ground_state": ["The learned potential PET-MAD, first guess at the structure, which DFT may not use (66 atoms): 43 s on 4 vCPUs (AMD EPYC).", "r²SCAN+rVV10 single point, 2 runs (66 atoms, 18 k-points, spin-polarised): 15 to 18 s each on 16 vCPUs (AMD EPYC).", "r²SCAN+rVV10 relaxation, 4 runs (66 atoms): from 56 s (12 k-points, 16 steps) to 1.9 min (18 k-points, 22 steps) on 16 vCPUs (Intel Xeon), summing to 5.2 min.", "r²SCAN+rVV10 single point with band energies, 3 runs (66 atoms, 18 k-points): from 13 s (bands at 15 k-points) to 29 s (bands at 95 k-points) on 16 vCPUs (AMD EPYC), summing to 63 s.", "Together these used 1.9 vCPU-hours."]}}